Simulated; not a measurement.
{"material": "amorphous SiO₂/largely crystalline HfO₂ with an oxide layer of 50% Be and 50% Ti", "family": "dipole layers between amorphous silica and largely crystalline hafnia", "design": {"dopant": "Ti", "codopant": "Be", "share": 50}, "added_cations_1e14_per_cm2": {"Be": 3.63, "Ti": 3.63}, "method": "Learned potentials made this structure. NEP89 quenched the two films, and PET-MAD relaxed them, and then, with every mass set to 25 u, melted the middle of the stack at 5000 K, held it at 3200 K for 4.5 ps, cooled it to 1400 K in 9 ps and then to 100 K, and relaxed it. r²SCAN at 500 eV (PAW, Γ point, dipole correction) then relaxed it for up to 12 steps, towards 0.12 eV/Å. Atoms tagged 0 stayed where the potentials put them, and those tagged 2 moved as one body. The undoped stacks' and crystalline oxides' values were calculated beforehand in the DFT code, with the same PAW files. A threshold shift is the vacuum step of a blank, which is the same stack with a layer of HfO₂, less this stack's.", "check_against_measurements": "This method missed its check: for six elements, differences between mean shifts were 0.32 V off, where 0.25 was allowed and predicting no change gives 0.44. That supports a large change's direction, and not its size. The other quantities are unchecked. No measured shift was compared for Be. Measured with Ti alone, in other stacks: about +0.25 V for 1 nm of its oxide (Maeng et al., Applied Physics Letters 96, 082905, 2010).", "limits": "There is no silicon channel, gate metal or fixed charge, and the layer was put at the interface by hand. The potentials have no explicit long-range electrostatics. PET-MAD's energies favour large dipoles more than r²SCAN's do, so it probably exaggerates differences between layers. The slab's free faces can set its gap. The melt's height is fixed by an assumed volume for each oxide, which the added thickness mostly repeats.", "note": "This is one small glass. Its step scatters from glass to glass by 0.6 to 1.2 V, depending on the layer, so only the mean of many is a prediction. A state's shares are as the DFT code divides it among the atoms, and another division would give other shares.", "zero_of_the_shifts": "The blank only adds HfO₂ to HfO₂, which should shift nothing, yet its vacuum step lies 0.26 ± 0.05 V from that of the stack with no layer, for an unknown cause. So the zero of these shifts is unsure by about that much, and those from the blank were mostly more negative than the measured ones.", "threshold_shift_of_all_cells_V": {"mean": 0.081, "standard_error": 0.068, "cells": 128, "mean_from_the_stack_with_no_layer": 0.345}, "r2SCAN": {"vacuum_step_hafnia_less_silica_eV": -1.342, "slab_gap_eV": 3.115, "highest_filled_state_shares": {"O": 0.93, "Si": 0.02, "Hf": 0.01, "Be": 0.03, "Ti": 0.01}, "lowest_empty_state_shares": {"O": 0.2, "Si": 0.01, "Hf": 0.02, "Be": 0.0, "Ti": 0.77}, "threshold_shift_V": 0.066, "largest_force_left_eV_per_angstrom": 0.095, "dopants": {"Be": {"effective_coordination_number": 3.08, "oxygen_bond_angstrom": 1.553, "share_of_its_oxygens_on_Si": 0.42, "share_of_its_oxygens_on_Hf": 0.58}, "Ti": {"effective_coordination_number": 4.28, "oxygen_bond_angstrom": 1.868, "share_of_its_oxygens_on_Si": 0.47, "share_of_its_oxygens_on_Hf": 0.53}}, "Si_O_Si_bridges": 40, "oxygens_on_one_Si": 16, "O_O_bonds": 0}, "structure_from_the_learned_potentials": {"cell_angstrom": [10.5, 10.5, 28.0], "elements": "O O O O O O Si O Si Si Si O O O O O Si Si Si O O O O O O Si Si Si O O O Si O O O O Si O O O O Si O O O O Si Si O O Si Si O O Si O O O O O Si Si Si Si O O O Si O O O Si O O Hf O O Hf Hf Hf O O O Hf O O O O Hf O O O Hf O O Hf O O O O Hf O Hf O O Hf O O O O O O Hf Hf Hf O Hf Hf O O O Hf Hf O Hf O O O Hf O Hf O O O O O O O O Hf Hf O O Hf O Be O Ti Ti O Ti Be O O O Be O O O Be O Ti O O", "tags": "01000110010010111010110110011101111010000110111101110000110000011010101022221112112112212212212122211122122221112211111112221112121121212122221111111111111111111111", "positions_angstrom": [[2.609, 7.785, 8.072], [1.975, 2.818, 13.941], [5.663, 5.964, 8.289], [4.306, 8.141, 6.123], [8.296, 1.01, 5.96], [8.09, 8.649, 11.307], [9.164, 1.6, 11.695], [8.242, 5.737, 7.284], [5.286, 4.387, 8.222], [9.743, 4.529, 11.382], [10.488, 8.053, 6.237], [6.395, 3.799, 7.213], [3.345, 0.839, 13.162], [2.153, 3.563, 5.503], [5.242, 3.791, 9.715], [1.233, 9.799, 9.207], [3.959, 2.921, 10.218], [8.825, 5.439, 5.797], [1.277, 8.201, 8.904], [3.838, 4.085, 7.56], [3.884, 3.0, 11.836], [9.028, 7.096, 18.059], [0.274, 1.742, 5.793], [7.869, 0.784, 12.175], [6.168, 9.51, 12.818], [6.728, 1.001, 6.29], [0.624, 3.317, 6.038], [3.404, 7.049, 14.023], [7.851, 6.889, 9.489], [8.846, 3.15, 11.294], [6.477, 1.127, 7.918], [5.468, 0.434, 9.015], [0.086, 4.624, 12.767], [6.32, 10.389, 10.27], [4.281, 1.428, 9.588], [6.797, 8.0, 7.308], [1.113, 3.502, 9.149], [1.538, 8.068, 5.72], [9.853, 0.628, 7.988], [2.889, 5.972, 6.048], [6.051, 10.086, 5.866], [1.475, 7.886, 11.917], [1.037, 1.922, 9.475], [4.785, 4.361, 5.144], [2.69, 8.149, 14.957], [2.628, 3.713, 9.696], [3.498, 2.431, 13.3], [0.23, 0.552, 9.31], [9.567, 6.902, 5.499], [0.151, 4.471, 10.038], [7.127, 9.949, 11.597], [7.73, 7.057, 11.074], [9.976, 4.324, 5.468], [4.895, 9.647, 8.188], [7.15, 6.618, 8.101], [6.222, 2.207, 5.306], [0.284, 7.403, 12.91], [1.237, 7.47, 10.353], [7.487, 4.775, 5.034], [0.604, 3.731, 7.592], [3.409, 4.463, 6.026], [5.507, 8.925, 6.87], [6.265, 3.812, 5.592], [7.251, 4.48, 14.956], [2.856, 7.238, 12.486], [0.049, 7.833, 7.889], [10.325, 1.749, 12.832], [2.859, 7.511, 6.488], [4.372, 3.002, 14.512], [9.984, 9.557, 5.888], [9.731, 0.573, 10.568], [9.77, 0.587, 6.381], [8.878, 3.547, 20.952], [1.885, 8.798, 20.958], [7.129, 10.211, 21.437], [3.629, 1.152, 22.966], [2.266, 5.075, 17.469], [1.401, 0.51, 13.248], [1.956, 3.414, 18.832], [5.38, 2.299, 22.54], [7.053, 9.67, 19.235], [8.984, 4.389, 17.59], [3.634, 8.843, 22.917], [0.914, 8.494, 15.819], [10.336, 6.796, 15.45], [1.882, 6.076, 21.149], [7.131, 6.402, 22.961], [1.909, 10.06, 17.301], [7.13, 4.961, 21.435], [1.881, 3.548, 20.954], [8.93, 0.878, 18.024], [5.383, 3.545, 20.953], [3.63, 10.211, 21.44], [6.988, 4.765, 19.235], [8.88, 8.796, 20.955], [8.704, 2.805, 18.834], [0.132, 6.402, 22.963], [5.379, 0.824, 21.151], [7.131, 1.153, 22.961], [0.301, 2.288, 18.636], [0.125, 5.649, 17.353], [3.697, 2.176, 19.027], [8.879, 2.299, 22.536], [3.632, 3.594, 22.911], [1.125, 7.49, 17.594], [1.883, 7.547, 22.541], [1.881, 0.826, 21.15], [0.13, 1.154, 22.964], [3.632, 6.4, 22.962], [7.121, 5.688, 16.078], [9.827, 9.477, 16.736], [3.709, 4.782, 19.374], [0.13, 10.212, 21.439], [3.631, 4.961, 21.435], [8.901, 9.253, 18.534], [8.874, 4.562, 14.5], [5.357, 3.456, 18.798], [2.894, 3.974, 15.703], [6.834, 2.19, 18.832], [5.086, 1.222, 16.286], [6.28, 7.105, 18.186], [5.381, 7.548, 22.537], [1.881, 2.298, 22.539], [0.13, 8.844, 22.914], [5.295, 8.604, 18.855], [3.587, 10.001, 19.338], [4.623, 3.747, 16.904], [8.88, 0.823, 21.149], [1.977, 8.754, 18.903], [5.379, 8.796, 20.952], [3.59, 0.775, 17.572], [4.772, 9.558, 17.206], [5.381, 6.073, 21.146], [2.192, 2.218, 16.895], [7.128, 8.844, 22.911], [0.466, 4.909, 19.257], [7.131, 3.595, 22.913], [9.961, 2.091, 15.505], [0.128, 3.595, 22.91], [0.13, 4.963, 21.436], [8.881, 7.548, 22.54], [8.881, 6.075, 21.149], [0.899, 10.371, 14.974], [0.165, 0.931, 16.941], [0.173, 9.723, 19.357], [5.694, 10.307, 16.221], [3.514, 7.381, 18.796], [6.564, 8.358, 14.145], [9.593, 6.34, 13.779], [1.434, 9.495, 12.049], [10.457, 3.394, 14.399], [3.228, 5.915, 18.449], [3.123, 5.578, 14.603], [6.901, 3.073, 15.589], [8.867, 5.93, 11.599], [5.432, 2.686, 15.754], [6.42, 4.854, 13.649], [5.061, 7.16, 13.953], [6.322, 6.697, 11.695], [5.875, 6.041, 12.974], [6.697, 9.407, 15.518], [7.577, 5.929, 17.809], [8.125, 7.391, 13.889], [0.765, 4.359, 15.715]]}, "structure_after_r2SCAN": {"cell_angstrom": [10.5, 10.5, 28.0], "elements": "O O O O O O Si O Si Si Si O O O O O Si Si Si O O O O O O Si Si Si O O O Si O O O O Si O O O O Si O O O O Si Si O O Si Si O O Si O O O O O Si Si Si Si O O O Si O O O Si O O Hf O O Hf Hf Hf O O O Hf O O O O Hf O O O Hf O O Hf O O O O Hf O Hf O O Hf O O O O O O Hf Hf Hf O Hf Hf O O O Hf Hf O Hf O O O Hf O Hf O O O O O O O O Hf Hf O O Hf O Be O Ti Ti O Ti Be O O O Be O O O Be O Ti O O", "tags": "01000110010010111010110110011101111010000110111101110000110000011010101022221112112112212212212122211122122221112211111112221112121121212122221111111111111111111111", "positions_angstrom": [[2.609, 7.785, 8.072], [1.969, 2.535, 13.885], [5.663, 5.964, 8.289], [4.306, 8.141, 6.123], [8.296, 1.01, 5.96], [8.08, 8.516, 11.372], [9.132, 1.441, 11.702], [8.242, 5.737, 7.284], [5.286, 4.387, 8.222], [9.731, 4.365, 11.372], [10.488, 8.053, 6.237], [6.395, 3.799, 7.213], [3.332, 0.602, 13.026], [2.153, 3.563, 5.503], [5.238, 3.77, 9.709], [1.227, 9.748, 9.238], [3.971, 2.869, 10.201], [8.825, 5.439, 5.797], [1.274, 8.155, 8.919], [3.838, 4.085, 7.56], [3.883, 2.871, 11.818], [8.992, 6.673, 17.996], [0.274, 1.742, 5.793], [7.841, 0.632, 12.204], [6.074, 9.336, 12.752], [6.728, 1.001, 6.29], [0.624, 3.317, 6.038], [3.39, 6.704, 13.988], [7.838, 6.85, 9.501], [8.833, 2.989, 11.283], [6.477, 1.127, 7.918], [5.497, 0.404, 9.017], [0.067, 4.428, 12.763], [6.363, 10.309, 10.242], [4.308, 1.385, 9.578], [6.797, 8.0, 7.308], [1.113, 3.437, 9.14], [1.538, 8.068, 5.72], [9.853, 0.628, 7.988], [2.889, 5.972, 6.048], [6.051, 10.086, 5.866], [1.455, 7.669, 11.922], [1.023, 1.863, 9.49], [4.785, 4.361, 5.144], [2.703, 7.799, 14.945], [2.63, 3.645, 9.683], [3.499, 2.182, 13.226], [0.218, 0.494, 9.311], [9.567, 6.902, 5.499], [0.139, 4.373, 10.039], [7.089, 9.815, 11.599], [7.74, 6.922, 11.093], [9.976, 4.324, 5.468], [4.895, 9.647, 8.188], [7.15, 6.618, 8.101], [6.222, 2.207, 5.306], [0.254, 7.201, 12.921], [1.221, 7.354, 10.331], [7.487, 4.775, 5.034], [0.604, 3.731, 7.592], [3.409, 4.463, 6.026], [5.507, 8.925, 6.87], [6.265, 3.812, 5.592], [7.209, 4.114, 14.882], [2.806, 6.934, 12.464], [0.049, 7.833, 7.889], [10.295, 1.544, 12.838], [2.859, 7.511, 6.488], [4.365, 2.666, 14.478], [9.984, 9.557, 5.888], [9.704, 0.448, 10.555], [9.77, 0.587, 6.381], [8.875, 3.027, 20.913], [1.882, 8.278, 20.92], [7.125, 9.692, 21.399], [3.625, 0.632, 22.927], [2.268, 4.655, 17.45], [1.39, 0.299, 13.251], [1.946, 2.958, 18.782], [5.377, 1.779, 22.501], [7.048, 9.173, 19.189], [8.979, 3.977, 17.528], [3.63, 8.323, 22.878], [0.907, 8.124, 15.756], [10.31, 6.427, 15.41], [1.878, 5.556, 21.111], [7.128, 5.882, 22.923], [1.896, 9.629, 17.26], [7.127, 4.442, 21.397], [1.878, 3.028, 20.916], [8.92, 0.446, 17.98], [5.38, 3.025, 20.914], [3.626, 9.691, 21.402], [7.043, 4.237, 19.202], [8.877, 8.276, 20.917], [8.668, 2.392, 18.777], [0.128, 5.882, 22.925], [5.376, 0.304, 21.113], [7.127, 0.633, 22.923], [0.273, 1.864, 18.578], [0.119, 5.245, 17.323], [3.693, 1.712, 18.976], [8.876, 1.779, 22.498], [3.628, 3.074, 22.872], [1.106, 7.078, 17.523], [1.879, 7.027, 22.503], [1.877, 0.306, 21.112], [0.126, 0.634, 22.925], [3.629, 5.88, 22.923], [7.095, 5.285, 16.039], [9.822, 9.082, 16.663], [3.706, 4.312, 19.339], [0.127, 9.693, 21.401], [3.627, 4.442, 21.397], [8.9, 8.839, 18.461], [8.837, 4.218, 14.442], [5.352, 2.982, 18.755], [2.886, 3.616, 15.672], [6.816, 1.709, 18.731], [5.045, 0.82, 16.208], [6.203, 6.555, 18.222], [5.378, 7.028, 22.499], [1.877, 1.779, 22.501], [0.126, 8.324, 22.876], [5.287, 8.129, 18.813], [3.58, 9.531, 19.29], [4.63, 3.342, 16.875], [8.877, 0.303, 21.11], [1.965, 8.302, 18.857], [5.375, 8.276, 20.914], [3.581, 0.326, 17.52], [4.818, 9.14, 17.175], [5.378, 5.554, 21.108], [2.184, 1.809, 16.853], [7.125, 8.325, 22.873], [0.456, 4.445, 19.213], [7.127, 3.076, 22.875], [9.959, 1.754, 15.482], [0.124, 3.075, 22.872], [0.127, 4.443, 21.398], [8.878, 7.028, 22.502], [8.878, 5.555, 21.111], [0.929, 10.04, 14.943], [0.153, 0.537, 16.875], [0.162, 9.252, 19.315], [5.681, 9.917, 16.161], [3.493, 6.924, 18.76], [6.524, 8.085, 13.993], [9.575, 6.063, 13.752], [1.445, 9.274, 12.083], [10.399, 3.087, 14.382], [3.243, 5.458, 18.426], [3.123, 5.229, 14.57], [6.874, 2.684, 15.474], [8.857, 5.759, 11.57], [5.409, 2.3, 15.704], [6.402, 4.533, 13.573], [5.038, 6.846, 13.897], [6.345, 6.53, 11.727], [5.877, 5.75, 12.936], [6.677, 9.053, 15.416], [7.566, 5.478, 17.769], [8.086, 7.09, 13.85], [0.761, 4.016, 15.686]]}, "run_times": ["melt and quench of 2 cells with the learned potential PET-MAD, 64 runs (164 atoms): 2,217 to 6,527 s each on 4 vCPUs (AMD EPYC, Intel Xeon).", "r²SCAN relaxation, 128 runs (164 atoms): 104 to 839 s each on 16 vCPUs (AMD EPYC, Intel Xeon).", "HSE06 single point, 4 runs (164 atoms): 380 to 562 s each on 16 vCPUs (AMD EPYC)."]}